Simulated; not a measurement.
{"formula": "AuBr", "space_group": "I4_1/amd", "property": "relaxed structure and formation energy", "method": {"name": "r²SCAN+rVV10", "program": "our DFT code", "known_error": "On crystals of molecules or chains in our tests, it missed measured formation enthalpies by 0.07 eV per atom and volumes by 3% on average. Its competing phases and elements may have used one too. Put on one zero, their energies agreed within 0.13 meV per atom in nine of ten, but about one magnetic run in fifty ended in another state."}, "notes": ["A learned potential took the relaxation's first steps, and DFT finished it. No distortion of lower symmetry was looked for, except any that an order of spins or orbitals brings, so the crystal may be unstable against one.", "The values with spin–orbit coupling rest on a further run, with no atom moved. All the others leave it out. In our tests on six compounds, our DFT code and VASP differed by 0.01 eV per atom on average in the coupling's effect on the formation energy.", "The hull is built from a list of measured and predicted phases of these elements, in the same method. Most of those were relaxed by a learned potential and then loosely by DFT, which in a few left the potential's cell as it was.", "In our tests the cohesive energies of 22 transition metals missed by 0.4 eV per atom on average, and a compound carries its elements' errors in proportion.", "The formation energy is relative to fcc Au and solid Br₂.", "A real form can lie above another if it is made at high pressure or temperature. DFT can also misrank two forms, as r²SCAN puts rutile above anatase, and hcp Co above bcc.", "In our tests on compounds of Rh, Ir, Pd, Pt or Au with oxygen or a halogen, the gap in r²SCAN+rVV10 was typically 30 to 50% narrower than HSE06's, which may itself be too wide.", "With spin–orbit coupling a gap in r²SCAN+rVV10 is usually too narrow, so it needn't be nearer the real one than the gap without."], "values": {"formation_energy_eV_per_atom": -0.081, "energy_above_hull_meV_per_atom": 34, "cohesive_energy_eV_per_atom": 2.73, "band_gap_eV": 2.02, "gap_is_direct": true, "least_direct_gap_eV": 2.02, "density_g_per_cm3": 8.34, "volume_Å3_per_atom": 27.57, "magnetic_order": "none", "formation_energy_with_spin_orbit_eV_per_atom": -0.047, "band_gap_with_spin_orbit_eV": 1.69, "least_direct_gap_with_spin_orbit_eV": 1.69, "dimensions_of_bonding": 1, "is_polar": false, "nearest_neighbours_Å": {"Au–Br": 2.42}, "neighbours": {"Au": "2 Br at 2.42 Å (180° apart)", "Br": "2 Au at 2.42 Å (92° apart)"}, "shortest_distances_of_other_pairs_Å": {"Au–Au": 3.35}, "lowest_mixture_of_other_formulas": [{"formula": "AuBr3", "space_group": "P2_1/c", "share_of_atoms": 0.667, "formation_energy_eV_per_atom": -0.172, "structure_is_from": "the Materials Project"}, {"formula": "Au", "share_of_atoms": 0.333}], "energy_above_that_mixture_meV_per_atom": 34}, "measured": ["Measured at an unlisted temperature: a = 6.940 Å and c = 9.252 Å (Journal of the Less-Common Metals 57, 47, 1978; COD 1510609). The relaxed volume is 1.0% smaller. In the measured cell, the relaxed fractional coordinates put every atom within 0.05 Å of its measured place.", "Measured on AuBr (phase not stated): cohesive energy 494 kJ/mol, or 2.56 eV per atom (heats of formation).", "Measured on AuBr (phase not stated): cohesive energy 494 kJ/mol (heats of formation).", "Measured on AuBr (phase not stated): cohesive energy 2.652 eV per atom (298 K).", "Measured on AuBr (phase not stated): density 7.9 g/cm³.", "Measured on AuBr (tetragonal): density 8.2 g/cm³ (298 K).", "Measured on AuBr (phase not stated): formation enthalpy -3.34 kcal/mol (298.15 K).", "Measured on AuBr (phase not stated): formation enthalpy -3.3 kcal/mol.", "Measured on AuBr (phase not stated): formation enthalpy -14 kJ/mol (298 K).", "Measured: volume 27.85 Å³/atom (diffraction)."], "structure": {"origin_choice": 2, "cell": {"a": 6.946, "c": 9.143}, "sites": [["Au", "8c", 0, 0, 0], ["Br", "8e", 0, 0.25, 0.1848]], "relaxed_in": "r²SCAN+rVV10", "before_relaxation": {"source": "a measured one from the Crystallography Open Database", "space_group": "I4_1/amd", "origin_choice": 2, "cell": {"a": 6.94, "c": 9.252}, "sites": [["Au", "8c", 0, 0, 0], ["Br", "8e", 0, 0.25, 0.18]]}}, "notes_on_the_results": {"notes": ["The strongest bonds, judged by their lengths, form chains, and the shortest contact between those is Au–Au at 3.35 Å.", "Another structure of this formula, a measured one (COD 1510610) in space group P4_2/ncm, lies 25 meV per atom below the crystal. That structure has a formation energy of −0.106 eV per atom and 27.2 Å³ per atom, and is listed with 8 atoms in its primitive cell. On its own mesh of k-points, that structure's gap is 1.8 eV in r²SCAN+rVV10.", "The relaxed crystal is itself among the listed phases, one from the Materials Project, and the Materials Project or the COD lists a sample in its space group.", "No moments survive from a start with parallel spins.", "The band gap is direct, at Γ."]}, "run_times": {"relaxation_and_ground_state": ["Our DFT code, r²SCAN+rVV10 single point, 2 runs (8 atoms): 6 s (3×3×3 k-mesh) and 11 s (75 k-points, spin-polarised) on 4 vCPUs (AMD EPYC).", "Our DFT code, r²SCAN+rVV10 relaxation (8 atoms, 75 k-points, 8 steps): 15 s on 4 vCPUs (AMD EPYC).", "Our DFT code, r²SCAN+rVV10 relaxation (8 atoms, 192 k-points, 3 steps): 10 s on 16 vCPUs (AMD EPYC).", "Our DFT code, r²SCAN+rVV10 single point with band energies, 2 runs (8 atoms, 75 k-points): 8 s (bands at 34 k-points) and 9 s (bands at 3 k-points) on 4 vCPUs (AMD EPYC).", "Our DFT code, r²SCAN+rVV10+SOC single point with band energies (8 atoms, 3×3×3 k-mesh, bands at 7 k-points): 7 s on 4 vCPUs (AMD EPYC).", "Our DFT code, r²SCAN+rVV10+SOC single point with band energies (8 atoms, 3×3×3 k-mesh, with a search for the band edges over many further k-points): 6 s on 16 vCPUs (AMD EPYC).", "Together these used 8.0 vCPU-minutes."]}}